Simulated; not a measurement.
{"formula": "Cs2Br5Cl12", "space_group": "C2/m", "property": "refractive index and optical absorption", "method": {"name": "r²SCAN+rVV10 by independent particles, moved to HSE06's gap, without excitons, local fields, phonons or spin–orbit coupling", "program": "dft", "known_error": "We have no test on magnets, and in our tests on 54 other crystals with direct gaps over 1.2 eV, it missed the refractive index measured below the gap by 3% on average."}, "notes": ["The onsets share the error of HSE06's gap. We have no test on such magnets, and in our tests on 44 magnetic insulators of 3d metals HSE06 missed the measured gap by 0.7 eV on average.", "The remaining notes are on the crystal's structure and ground state.", "DFT overbinds the Cl₃⁻ ion. In our test of the free ion, Cl⁻ and Cl₂ bind by 1.07 eV in CCSD(T), but by 1.50 in r²SCAN and 1.29 in HSE06. So a crystal that holds it can seem more stable than it is, by about that difference for each ion. In our tests on three salts of Br₃⁻ and I₃⁻, which are measured from the solid halogens, r²SCAN and HSE06 differed by under 0.1 eV, against 0.6 to 0.7 for those of F₃⁻.", "r²SCAN+rVV10 can choose the wrong magnetic order, or give one to a crystal that really has none."], "caution": "Some of these results are doubtful; see the notes after them.", "values": {"refractive_index_at_long_wavelengths": 2.65, "electronic_permittivity": 7.04, "refractive_index_at_589_nm": 2.14, "refractive_index_at_589_nm_by_polarisation": {"at 4° from c": 1.99, "along b": 2.14, "nearly perpendicular to the bc plane": 2.28}, "birefringence_at_long_wavelengths": 0.752, "birefringence_at_589_nm": 0.287, "abbe_number": null, "onset_of_direct_absorption_at_1_per_μm_eV": 0.68, "onset_above_band_gap_eV": 0.0, "onset_of_direct_absorption_at_10_per_μm_eV": 0.79, "direct_absorption_at_589_nm_per_μm": 3.6, "efficiency_of_an_ideal_solar_cell_0.5_μm_thick_by_direct_absorption_percent": 19.9}, "structure": {"cell": {"a": 11.103, "b": 12.783, "c": 8.986, "beta": 110.83}, "sites": [["Cs", "4g", 0, 0.221, 0], ["Br", "2c", 0, 0, 0.5], ["Br", "4i", 0.0973, 0, 0.2902], ["Br", "4i", 0.406, 0, 0.1691], ["Cl", "4i", 0.2049, 0, 0.9638], ["Cl", "4i", 0.3912, 0, 0.5966], ["Cl", "8j", 0.1721, 0.2835, 0.7223], ["Cl", "8j", 0.2299, 0.3405, 0.3335]], "relaxed_in": "r²SCAN+rVV10", "starting_structure": "a calculated one from the Alexandria database"}, "ground_state": {"method": "r²SCAN+rVV10", "program": "dft", "energy_above_hull_meV_per_atom": 71, "magnetic_order": "antiferromagnetic"}, "notes_on_the_results": {"notes": ["Every transition is moved up by 0.47 eV, which makes the least direct gap 0.68 eV, as in HSE06. That is also its band gap.", "The transition across r²SCAN+rVV10's least direct gap is forbidden or nearly so: its Kane energy 2|p|²/m is under 0.01 eV. The first transition at that point whose mean Kane energy is 1 eV or more lies 2.88 eV higher.", "The polarisations' onsets lie close together: their spread, from where one reaches 1 per μm to where all do, is 0.01 eV.", "Up to 8 eV, the mean ε₂, smoothed by 0.1 eV, has peaks of 6.5 at 0.9 eV, 0.70 at 2.2 eV, 9.2 at 3.8 eV and 7.1 at 4.3 eV.", "Light of 589 nm lies above the direct gap, so the index there is the real part of a complex one, which we haven't tested and which can change fast with the wavelength. The mean index rises by 0.1560 from 656 to 486 nm, for an Abbe number of 7.3, which doesn't count, since the crystal absorbs at or near those wavelengths.", "Sunlight (AM1.5G) offers 61.0 mA/cm² above the band gap of 0.68 eV, of which a film 500 nm thick on a mirror, with no reflection at its front, absorbs 53.6. With only the radiative loss of a perfect absorber with that gap, a film's efficiency would be 19.9%. That is as uncertain as the absorption near the edge.", "The shift exceeds the gap that it corrects, so the strength of the absorption near the edge is uncertain. Where that absorption is strong, the index is uncertain too, even at long wavelengths. In a magnet one shift for all transitions is crude, and those within an ion's own shell, which colour many such crystals, are missing. Local fields, which are strong in a molecule or a molecular ion, would lower the index most along its bonds, and can halve the birefringence.", "The remaining notes are on the crystal's structure and ground state.", "The crystal's relaxation moved far from the starting structure.", "In r²SCAN+rVV10, a gap as narrow as this crystal's is often half the real one, or less."]}, "run_times": {"this_property": ["HSE06 single point with band energies, 3 runs (38 atoms, 4 k-points, spin-polarised): from 2.4 min (bands at 15 k-points) to 2.8 min (bands at 14 k-points) on 32 vCPUs (Intel Xeon), summing to 7.8 min.", "r²SCAN+rVV10 single point with independent-particle optics (38 atoms, 96 k-points, 48-point k-mesh for the optics, 343 bands, k·p interpolation between the k-points, spin-polarised): 7.9 min on 16 vCPUs (Intel Xeon).", "r²SCAN+rVV10 single point with independent-particle optics (38 atoms, 96 k-points, 1 k-point for the optics, 49 empty bands, spin-polarised): 3.0 min on 16 vCPUs (Intel Xeon).", "Together these used 7.0 vCPU-hours."]}}